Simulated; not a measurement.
{"material": "amorphous SiO₂/largely crystalline HfO₂ with an oxide layer of 50% La and 50% Mg", "family": "dipole layers between amorphous silica and largely crystalline hafnia", "design": {"dopant": "La", "codopant": "Mg", "share": 50}, "added_cations_1e14_per_cm2": {"La": 3.63, "Mg": 3.63}, "method": "Learned potentials made this structure. NEP89 quenched the two films, and PET-MAD relaxed them, and then, with every mass set to 25 u, melted the middle of the stack at 5000 K, held it at 3200 K for 4.5 ps, cooled it to 1400 K in 9 ps and then to 100 K, and relaxed it. r²SCAN at 500 eV (PAW, Γ point, dipole correction) then relaxed it for up to 12 steps, towards 0.12 eV/Å. Atoms tagged 0 stayed where the potentials put them, and those tagged 2 moved as one body. The undoped stacks' and crystalline oxides' values were calculated beforehand in the DFT code, with the same PAW files. A threshold shift is the vacuum step of a blank, which is the same stack with a layer of HfO₂, less this stack's.", "check_against_measurements": "This method missed its check: for six elements, differences between mean shifts were 0.32 V off, where 0.25 was allowed and predicting no change gives 0.44. That supports a large change's direction, and not its size. The other quantities are unchecked.", "limits": "There is no silicon channel, gate metal or fixed charge, and the layer was put at the interface by hand. The potentials have no explicit long-range electrostatics. PET-MAD's energies favour large dipoles more than r²SCAN's do, so it probably exaggerates differences between layers. The slab's free faces can set its gap. The melt's height is fixed by an assumed volume for each oxide, which the added thickness mostly repeats.", "note": "This is one small glass. Its step scatters from glass to glass by 0.6 to 1.2 V, depending on the layer, so only the mean of many is a prediction. A state's shares are as the DFT code divides it among the atoms, and another division would give other shares.", "zero_of_the_shifts": "The blank only adds HfO₂ to HfO₂, which should shift nothing, yet its vacuum step lies 0.26 ± 0.05 V from that of the stack with no layer, for an unknown cause. So the zero of these shifts is unsure by about that much, and those from the blank were mostly more negative than the measured ones.", "threshold_shift_of_all_cells_V": {"mean": -0.512, "standard_error": 0.077, "cells": 128, "mean_from_the_stack_with_no_layer": -0.247}, "r2SCAN": {"vacuum_step_hafnia_less_silica_eV": -0.988, "slab_gap_eV": 4.208, "highest_filled_state_shares": {"Si": 0.03, "O": 0.94, "Hf": 0.01, "Mg": 0.01, "La": 0.02}, "lowest_empty_state_shares": {"Si": 0.02, "O": 0.57, "Hf": 0.22, "Mg": 0.02, "La": 0.16}, "threshold_shift_V": 0.137, "largest_force_left_eV_per_angstrom": 0.093, "dopants": {"La": {"effective_coordination_number": 4.91, "oxygen_bond_angstrom": 2.393, "share_of_its_oxygens_on_Si": 0.62, "share_of_its_oxygens_on_Hf": 0.38}, "Mg": {"effective_coordination_number": 4.41, "oxygen_bond_angstrom": 1.997, "share_of_its_oxygens_on_Si": 0.5, "share_of_its_oxygens_on_Hf": 0.56}}, "Si_O_Si_bridges": 41, "oxygens_on_one_Si": 14, "O_O_bonds": 0}, "structure_from_the_learned_potentials": {"cell_angstrom": [10.5, 10.5, 29.0], "elements": "Si O Si O O O O O O Si O O O O Si Si O Si O Si O O O O Si O Si Si O O Si O O Si Si Si O O O Si O Si O O O Si Si Si Si O O O O O O O O O O O Si Si O O Si O O Si O O O O O O O Hf Hf O O Hf O O O Hf O O Hf O Hf O O Hf O Hf O O Hf Hf O O Hf O O Hf O O O O Hf Hf Hf O O O O O Hf O Hf O O O O O O O O Hf Hf O O O Hf Hf Hf O O O O O O Hf Hf O O Mg O Mg O O La Mg Mg La O O O O La O O La", "tags": "000101000011010100011110011110011111011001010010000110010001110111100011112121111121212121212111112212112121222211122122222112111221221212221222111111111111111111", "positions_angstrom": [[9.522, 5.212, 6.571], [1.116, 10.161, 7.781], [8.882, 2.516, 6.564], [1.204, 10.173, 15.884], [2.77, 6.05, 5.738], [8.283, 3.135, 12.521], [8.828, 3.955, 5.787], [6.67, 3.954, 9.137], [2.35, 8.626, 5.856], [1.227, 9.735, 6.192], [7.541, 3.981, 16.587], [10.135, 4.624, 13.802], [7.623, 1.512, 6.297], [4.478, 8.371, 10.111], [9.323, 7.994, 6.511], [3.274, 4.453, 9.324], [2.025, 3.406, 5.476], [4.542, 7.228, 9.022], [2.175, 1.933, 7.527], [3.029, 0.494, 11.534], [8.528, 1.217, 10.824], [0.587, 1.901, 9.484], [3.383, 1.979, 12.064], [5.944, 7.46, 8.203], [6.15, 8.318, 6.823], [4.258, 9.975, 12.021], [6.325, 4.292, 15.554], [9.86, 7.885, 9.647], [2.668, 0.428, 9.908], [8.635, 5.38, 7.938], [1.447, 2.0, 6.069], [7.262, 9.567, 10.688], [6.167, 2.244, 11.127], [7.634, 8.237, 11.564], [9.787, 3.227, 13.099], [0.434, 3.34, 10.242], [1.71, 0.561, 5.349], [4.228, 3.174, 9.639], [6.122, 7.879, 12.137], [3.375, 7.465, 6.307], [9.518, 6.581, 5.728], [7.501, 1.794, 11.993], [7.717, 8.217, 6.403], [4.166, 5.782, 9.702], [3.365, 7.484, 7.932], [2.111, 4.739, 6.452], [3.681, 6.298, 13.62], [8.258, 4.146, 8.914], [6.875, 0.624, 7.463], [3.033, 4.495, 7.748], [9.944, 7.774, 8.017], [8.616, 8.327, 12.832], [0.447, 3.074, 11.871], [5.924, 9.937, 6.915], [8.842, 2.826, 8.162], [9.794, 9.505, 10.002], [4.935, 7.755, 5.852], [0.576, 4.932, 6.951], [10.242, 9.147, 5.822], [0.574, 7.207, 10.396], [8.439, 10.372, 9.906], [5.75, 2.675, 9.596], [5.98, 1.523, 8.455], [6.668, 5.7, 14.901], [4.644, 8.422, 11.691], [9.487, 4.152, 10.071], [8.456, 7.306, 10.442], [1.67, 0.915, 8.679], [10.326, 1.927, 6.192], [8.086, 10.448, 8.308], [1.799, 4.242, 10.015], [1.813, 0.088, 12.564], [7.794, 9.912, 15.487], [6.296, 1.352, 17.492], [1.349, 4.632, 23.647], [1.419, 10.42, 17.838], [8.354, 6.077, 22.117], [8.63, 3.272, 19.068], [3.081, 6.403, 18.053], [9.968, 7.497, 19.538], [10.036, 5.894, 18.1], [0.973, 3.457, 19.44], [6.597, 2.241, 21.641], [8.111, 4.963, 18.27], [1.343, 2.188, 23.584], [3.065, 1.331, 17.61], [3.098, 3.484, 23.223], [3.193, 9.202, 17.819], [6.599, 3.491, 23.227], [1.393, 6.382, 20.023], [4.852, 9.882, 23.643], [4.825, 5.254, 18.385], [10.096, 7.484, 21.626], [3.045, 7.86, 19.448], [8.437, 8.664, 19.314], [6.551, 6.403, 17.858], [10.111, 1.941, 19.493], [4.844, 10.324, 18.111], [6.602, 10.211, 21.83], [8.355, 9.889, 23.641], [6.763, 2.121, 19.406], [3.102, 4.955, 21.831], [3.39, 3.83, 18.563], [6.608, 7.864, 19.434], [10.099, 10.21, 21.82], [6.24, 4.042, 19.112], [3.097, 2.234, 21.636], [5.909, 2.89, 14.736], [4.852, 0.825, 22.121], [10.102, 8.738, 23.209], [1.35, 0.822, 22.109], [10.091, 2.238, 21.63], [6.219, 8.952, 17.7], [8.304, 0.977, 20.029], [8.227, 6.201, 19.976], [8.35, 2.196, 23.593], [4.852, 6.073, 22.12], [2.749, 2.902, 14.589], [3.104, 8.736, 23.214], [6.612, 7.489, 21.635], [3.106, 7.482, 21.631], [3.104, 10.207, 21.823], [4.846, 4.634, 23.651], [0.667, 8.382, 13.956], [1.019, 8.699, 18.97], [1.352, 7.441, 23.579], [4.932, 1.18, 19.79], [1.451, 5.038, 18.457], [6.532, 0.915, 15.423], [8.362, 7.445, 23.592], [6.601, 4.962, 21.838], [4.838, 6.441, 19.991], [8.35, 0.829, 22.115], [1.351, 6.068, 22.113], [3.272, 3.031, 16.538], [4.845, 2.191, 23.597], [4.861, 4.392, 16.438], [4.857, 7.442, 23.59], [8.351, 4.639, 23.648], [10.101, 4.955, 21.827], [1.654, 4.178, 16.611], [6.607, 8.739, 23.219], [10.098, 3.485, 23.219], [1.353, 9.882, 23.634], [4.225, 7.278, 14.846], [4.413, 3.149, 13.264], [2.111, 5.96, 13.879], [2.915, 2.229, 19.656], [4.485, 5.028, 13.161], [4.94, 10.345, 15.612], [2.731, 9.198, 14.539], [1.676, 1.955, 13.18], [1.34, 4.467, 14.751], [6.385, 7.836, 15.609], [10.281, 1.013, 17.792], [4.816, 8.969, 19.746], [10.304, 1.974, 13.984], [1.417, 0.871, 19.915], [0.144, 6.752, 12.58], [3.539, 7.511, 12.445], [7.22, 0.898, 13.299], [9.729, 10.101, 14.242]]}, "structure_after_r2SCAN": {"cell_angstrom": [10.5, 10.5, 29.0], "elements": "Si O Si O O O O O O Si O O O O Si Si O Si O Si O O O O Si O Si Si O O Si O O Si Si Si O O O Si O Si O O O Si Si Si Si O O O O O O O O O O O Si Si O O Si O O Si O O O O O O O Hf Hf O O Hf O O O Hf O O Hf O Hf O O Hf O Hf O O Hf Hf O O Hf O O Hf O O O O Hf Hf Hf O O O O O Hf O Hf O O O O O O O O Hf Hf O O O Hf Hf Hf O O O O O O Hf Hf O O Mg O Mg O O La Mg Mg La O O O O La O O La", "tags": "000101000011010100011110011110011111011001010010000110010001110111100011112121111121212121212111112212112121222211122122222112111221221212221222111111111111111111", "positions_angstrom": [[9.522, 5.212, 6.571], [1.116, 10.161, 7.781], [8.882, 2.516, 6.564], [1.093, 10.336, 15.604], [2.77, 6.05, 5.738], [8.206, 3.164, 12.436], [8.828, 3.955, 5.787], [6.67, 3.954, 9.137], [2.35, 8.626, 5.856], [1.227, 9.735, 6.192], [7.365, 3.863, 16.269], [10.028, 4.63, 13.719], [7.623, 1.512, 6.297], [4.487, 8.422, 10.05], [9.323, 7.994, 6.511], [3.265, 4.47, 9.323], [2.025, 3.406, 5.476], [4.542, 7.228, 9.022], [2.175, 1.933, 7.527], [2.97, 0.423, 11.467], [8.49, 1.259, 10.747], [0.602, 1.904, 9.49], [3.236, 1.937, 11.909], [5.944, 7.46, 8.203], [6.15, 8.318, 6.823], [4.255, 9.998, 11.979], [6.174, 4.204, 15.218], [9.84, 7.893, 9.642], [2.663, 0.342, 9.843], [8.635, 5.38, 7.938], [1.447, 2.0, 6.069], [7.236, 9.59, 10.679], [6.096, 2.24, 11.105], [7.562, 8.238, 11.528], [9.702, 3.228, 13.026], [0.436, 3.356, 10.22], [1.71, 0.561, 5.349], [4.213, 3.185, 9.609], [6.05, 7.864, 12.088], [3.375, 7.465, 6.307], [9.518, 6.581, 5.728], [7.458, 1.807, 11.92], [7.717, 8.217, 6.403], [4.165, 5.793, 9.706], [3.365, 7.484, 7.932], [2.111, 4.739, 6.452], [3.591, 6.265, 13.406], [8.258, 4.146, 8.914], [6.875, 0.624, 7.463], [3.033, 4.495, 7.748], [9.944, 7.774, 8.017], [8.468, 8.3, 12.847], [0.405, 3.089, 11.84], [5.924, 9.937, 6.915], [8.842, 2.826, 8.162], [9.776, 9.51, 10.016], [4.935, 7.755, 5.852], [0.576, 4.932, 6.951], [10.242, 9.147, 5.822], [0.532, 7.195, 10.395], [8.425, 10.379, 9.896], [5.729, 2.684, 9.57], [5.98, 1.523, 8.455], [6.563, 5.598, 14.565], [4.595, 8.453, 11.631], [9.491, 4.166, 10.052], [8.418, 7.324, 10.423], [1.67, 0.915, 8.679], [10.326, 1.927, 6.192], [8.086, 10.448, 8.308], [1.792, 4.264, 10.006], [1.757, -0.027, 12.473], [7.61, 9.894, 15.359], [6.006, 1.322, 17.206], [1.062, 4.579, 23.288], [1.174, 10.401, 17.584], [8.068, 6.024, 21.758], [8.362, 3.232, 18.771], [2.813, 6.343, 17.68], [9.704, 7.432, 19.182], [9.786, 5.836, 17.744], [0.724, 3.376, 19.076], [6.311, 2.188, 21.282], [7.869, 4.904, 17.93], [1.056, 2.135, 23.226], [2.839, 1.269, 17.368], [2.811, 3.431, 22.865], [2.924, 9.13, 17.441], [6.312, 3.438, 22.869], [1.126, 6.321, 19.671], [4.566, 9.83, 23.285], [4.591, 5.235, 17.999], [9.809, 7.431, 21.268], [2.773, 7.786, 19.086], [8.179, 8.594, 18.934], [6.337, 6.349, 17.492], [9.811, 1.885, 19.144], [4.576, 10.262, 17.802], [6.316, 10.158, 21.472], [8.068, 9.836, 23.283], [6.478, 2.101, 19.095], [2.816, 4.902, 21.473], [3.185, 3.797, 18.254], [6.346, 7.807, 19.085], [9.812, 10.157, 21.461], [5.991, 4.023, 18.76], [2.81, 2.181, 21.277], [5.779, 2.821, 14.385], [4.566, 0.772, 21.763], [9.815, 8.685, 22.851], [1.063, 0.769, 21.75], [9.804, 2.185, 21.271], [5.938, 8.88, 17.375], [8.012, 0.925, 19.677], [7.965, 6.152, 19.628], [8.064, 2.143, 23.234], [4.566, 6.02, 21.762], [2.654, 2.893, 14.346], [2.817, 8.683, 22.855], [6.326, 7.436, 21.276], [2.819, 7.429, 21.272], [2.817, 10.154, 21.464], [4.56, 4.582, 23.293], [0.468, 8.323, 13.997], [0.762, 8.639, 18.635], [1.065, 7.388, 23.221], [4.665, 1.122, 19.482], [1.19, 4.97, 18.114], [6.334, 0.869, 15.184], [8.075, 7.392, 23.233], [6.314, 4.909, 21.479], [4.57, 6.394, 19.622], [8.063, 0.776, 21.756], [1.064, 6.016, 21.754], [3.104, 2.948, 16.288], [4.558, 2.138, 23.239], [4.7, 4.296, 16.096], [4.57, 7.389, 23.231], [8.065, 4.586, 23.29], [9.814, 4.903, 21.469], [1.458, 4.057, 16.33], [6.32, 8.686, 22.861], [9.811, 3.432, 22.861], [1.066, 9.83, 23.276], [4.186, 7.156, 14.667], [4.295, 3.125, 12.997], [2.017, 6.004, 13.723], [2.634, 2.199, 19.322], [4.322, 4.997, 12.841], [4.722, 10.322, 15.306], [2.584, 9.043, 14.49], [1.562, 1.841, 13.076], [1.301, 4.44, 14.49], [6.354, 7.767, 15.265], [9.972, 0.9, 17.474], [4.523, 8.916, 19.414], [10.196, 1.959, 13.884], [1.138, 0.818, 19.573], [-0.043, 6.756, 12.553], [3.455, 7.539, 12.308], [7.228, 0.847, 13.177], [9.599, 10.129, 14.226]]}, "run_times": ["melt and quench of 2 cells with the learned potential PET-MAD, 64 runs (162 atoms): 2,331 to 4,431 s each on 4 vCPUs (AMD EPYC, Intel Xeon).", "r²SCAN relaxation, 128 runs (162 atoms): 132 to 919 s each on 16 vCPUs (AMD EPYC, Intel Xeon).", "HSE06 single point, 4 runs (162 atoms): 407 to 680 s each on 16 vCPUs (AMD EPYC, Intel Xeon)."]}